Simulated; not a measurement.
{"formula": "Yb(IO3)3·2H2O", "space_group": "P-1", "property": "band gap and magnetic moments under pressure", "method": {"name": "r²SCAN+rVV10, from cells of slightly less and more volume with the shape and atoms relaxed, at 0 K", "program": "dft", "known_error": "In our tests of r²SCAN on nine mostly stiff crystals without moments, the gap's dE/d ln V was on average 1.0 eV from the measured one and its dE/dP 7 meV per GPa, though a soft crystal's error per GPa can be many times that, and those tests say nothing of a magnet's slopes."}, "notes": ["Its molecules, chains or layers are only weakly bound to one another, so the modulus, and any slope per GPa, is rough.", "The slopes leave out spin–orbit coupling, which can change them.", "The remaining notes are on the crystal's structure and ground state.", "r²SCAN binds trivalent Yb too weakly, by about 0.6 eV for each Yb atom beyond its usual error, and divalent YbCl₂ by 0.4, in our tests against measurement. It also puts Yb's filled 4f levels too high, which narrows the gap of a compound of divalent Yb or closes it.", "Beside the open 4f shell of trivalent Ce, Eu or Yb, the gap in r²SCAN+rVV10 usually opens at the 4f levels, and was 4 to 8 times too narrow in our tests on five oxides.", "With spin–orbit coupling a gap in r²SCAN+rVV10 is usually too narrow, so it needn't be nearer the real one than the gap without.", "r²SCAN+rVV10 can choose the wrong magnetic order, or give one to a crystal that really has none."], "caution": "Some of these results are doubtful; see the notes after them.", "structure": {"cell": {"a": 6.934, "b": 7.086, "c": 10.423, "alpha": 94.25, "beta": 104.67, "gamma": 109.5}, "sites": [["Yb", "2i", 0.109, 0.413, 0.2886], ["H", "2i", 0.1218, 0.256, 0.9004], ["H", "2i", 0.1968, 0.0721, 0.8918], ["H", "2i", 0.1777, 0.0287, 0.3133], ["H", "2i", 0.2882, 0.0943, 0.202], ["I", "2i", 0.2794, 0.725, 0.0384], ["I", "2i", 0.2804, 0.3554, 0.6655], ["I", "2i", 0.3117, 0.8489, 0.5706], ["O", "2i", 0.0819, 0.628, 0.1288], ["O", "2i", 0.0883, 0.8546, 0.6302], ["O", "2i", 0.1026, 0.804, 0.9114], ["O", "2i", 0.1478, 0.7354, 0.3965], ["O", "2i", 0.226, 0.1411, 0.2671], ["O", "2i", 0.2271, 0.5629, 0.7479], ["O", "2i", 0.2434, 0.2194, 0.8937], ["O", "2i", 0.2894, 0.468, 0.5138], ["O", "2i", 0.3905, 0.1114, 0.5408], ["O", "2i", 0.4386, 0.9702, 0.1417], ["O", "2i", 0.4336, 0.5476, 0.2455]], "relaxed_in": "r²SCAN+rVV10", "starting_structure": "a measured one from the Crystallography Open Database"}, "values": {"gap_slope_with_pressure_meV_per_GPa": 13.2, "gap_slope_with_log_volume_eV": -0.42, "least_direct_gap_slope_with_log_volume_eV": -0.43, "log_moment_slope_with_log_volume": 0.0, "hydrostatic_bulk_modulus_GPa": 31.6}, "ground_state": {"method": "r²SCAN+rVV10", "program": "dft", "energy_above_hull_meV_per_atom": 0, "band_gap_eV": 0.97, "band_gap_with_spin_orbit_eV": 0.81, "magnetic_order": "ferromagnetic", "kind_of_order_is_decided_in_this_method": false}, "notes_on_the_results": {"notes": ["With 2% less and more volume (steps of 0.02 in ln V), and the shape and atoms relaxed, in the same magnetic order, the pressure changes by +0.70 and −0.57 GPa, which is a bulk modulus of 31.6 GPa. Each 1% of volume changes a by 0.15%, b by 0.56% and c by 0.30%, and the angles too.", "The r²SCAN+rVV10 gap changes by +10 meV when squeezed and by −7 meV when stretched, so dE/d ln V is −0.42 eV and dE/dP is 13.2 meV per GPa.", "The gap stays direct, so the least direct gap has nearly the same slope.", "The integral of the spin density's size, which is 0.05 μB per atom, changes by −0.01% when squeezed and by +0.01% when stretched, so d ln m/d ln V is 0.00. The net moment doesn't change.", "A slope of under 1 eV in the volume is within the method's error, so even its sign is unsure.", "The remaining notes are on the crystal's structure and ground state.", "The magnetic order is undecided, since the lowest states are too close to rank with confidence.", "The ground state's band edges weren't searched for again with spin–orbit coupling, so its gap with that may be too wide."]}, "run_times": {"this_property": ["r²SCAN+rVV10 relaxation in a fixed cell, 11 runs (38 atoms, 90 k-points, spin-polarised): from 5.6 min (1 step) to 21 min (9 steps) on 16 vCPUs, summing to 3.0 h.", "r²SCAN+rVV10 single point with band energies, 3 runs (38 atoms, 90 k-points, bands at 50 k-points, spin-polarised): 67 to 79 s each on 16 vCPUs (AMD EPYC), summing to 3.6 min.", "Together these used 48 vCPU-hours."]}}